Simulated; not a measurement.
{"formula": "Er(OH)2Cl", "space_group": "P2_1/m", "property": "dielectric response", "method": {"name": "r²SCAN perturbation theory for the field, and r²SCAN+rVV10 finite displacements for the vibrations, at 0 K", "program": "our DFT code", "known_error": "In our tests against measurements, in r²SCAN, electronic permittivities of main-group and closed-shell compounds were typically 4% too high (65 crystals), and static ones under 20 were 4% off (85, mostly measured at room temperature); in oxides with 4f in the core, three electronic ones were within 7% and four static ones under 30 were 1 to 22% off, but no tested crystal was molecular or hydrogen-bonded."}, "notes": ["Harmonic stretches of bonds to H lie several per cent above the real ones.", "Any group that turns in the real crystal, and would add to the static permittivity, is held here in one orientation.", "The indices and the reflectance, at normal incidence, hold well below the gap and above the vibrations, and the polarisability is by Clausius and Mossotti's relation. A single permittivity is a mean over directions, and the single index and the reflectance follow from the mean electronic permittivity. The principal indices are listed lowest first, and the birefringence is their spread.", "Tensors have x along a and y in the plane of a and b, and a Born tensor is that of the atom at its site's listed position, with a row for each direction of the field. An element's sites are numbered in the structure's order.", "The listed frequencies are harmonic, at Γ and transverse, with each degenerate set given once. Stability away from Γ wasn't calculated.", "The remaining notes are on the crystal's structure and ground state.", "Er is calculated as trivalent, with its 4f electrons held in the core, so their moment and levels are left out. Its PAW file is pslibrary's, regenerated with an added f projector that was set by agreement with VASP.", "The gap in r²SCAN+rVV10 is usually too narrow, but the 4f levels that are left out, above all Pr's and Tb's, can really lie inside a wide gap, and make the real one narrower still."], "values": {"static_permittivity": 9.35, "electronic_permittivity": 3.32, "ionic_permittivity": 6.03, "refractive_index": 1.82, "principal_refractive_indices": [1.779, 1.844, 1.845], "birefringence": 0.067, "reflectance_below_the_gap": 0.085, "electronic_polarisability_Å3_per_formula_unit": 7.09, "static_permittivity_tensor": [[8.87, 0, 0.6], [0, 11.6, 0], [0.6, 0, 7.58]], "electronic_permittivity_tensor": [[3.2, 0, -0.09], [0, 3.4, 0], [-0.09, 0, 3.36]], "born_charges_e": [{"site": "Er", "mean": 3.69, "tensor": [[3.62, 0, -0.08], [0, 3.98, 0], [-0.12, 0, 3.46]]}, {"site": "O1", "mean": -1.72, "tensor": [[-1.82, 0, 0.29], [0, -1.71, 0], [0.26, 0, -1.63]]}, {"site": "O2", "mean": -1.72, "tensor": [[-1.74, 0, -0.3], [0, -1.87, 0], [-0.25, 0, -1.54]]}, {"site": "H1", "mean": 0.5, "tensor": [[0.33, 0, 0.03], [0, 0.56, 0], [0.04, 0, 0.6]]}, {"site": "H2", "mean": 0.51, "tensor": [[0.51, 0, -0.1], [0, 0.39, 0], [-0.12, 0, 0.62]]}, {"site": "Cl", "mean": -1.25, "tensor": [[-0.9, 0, 0.17], [0, -1.35, 0], [0.19, 0, -1.51]]}], "infrared_active_frequencies_cm-1": [112, 135, 189, 279, 295, 328, 364, 404, 480, 585, 743, 745, 816, 3678, 3692], "permittivity_that_each_adds": [1.17, 1.49, 1.04, 0.7, 0.56, 0.1, 0.14, 0.1, 0.06, 0.44, 0.0, 0.19, 0.03, 0.0, 0.02], "other_optical_frequencies_cm-1": [106, 109, 150, 156, 166, 207, 323, 334, 379, 396, 432, 452, 617, 739, 754, 841, 3678, 3695], "highest_polar_longitudinal_frequency_cm-1": 3717}, "structure": {"cell": {"a": 6.113, "b": 3.544, "c": 6.541, "beta": 106.14}, "sites": [["Er", "2e", 0.2162, 0.25, 0.3892], ["O", "2e", 0.0476, 0.25, 0.6609], ["O", "2e", 0.6044, 0.25, 0.4085], ["H", "2e", 0.1425, 0.25, 0.8067], ["H", "2e", 0.6247, 0.25, 0.2668], ["Cl", "2e", 0.7298, 0.25, 0.9275]], "relaxed_in": "r²SCAN+rVV10", "starting_structure": "a measured one from the Crystallography Open Database"}, "ground_state": {"method": "r²SCAN+rVV10", "program": "our DFT code", "energy_above_hull_meV_per_atom": 0, "magnetic_order_without_4f_moments": "none"}, "notes_on_the_results": {"notes": ["Light that passes straight through the layers has indices of 1.789 and 1.845, which differ by 0.056.", "For a field straight across the layers the static permittivity is 7.58. Of the 6.03 that the ions add to the mean permittivity, 1.49 comes from the vibration at 135 cm⁻¹ (kinetic energy 84% Cl and 16% Er), 1.17 from that at 112 cm⁻¹ (82% Cl and 16% Er) and 1.04 from that at 189 cm⁻¹ (77% Cl and 19% Er). The polar vibrations' mean frequency, weighted by what each adds and taken over inverse squares, is 164 cm⁻¹.", "The lowest optical vibration's kinetic energy is 90% Er, and the highest one's 94% H.", "The structure's symmetry forbids piezoelectricity."]}, "run_times": {"this_property": ["Our DFT code, r²SCAN+rVV10 finite-difference Γ-point phonons with their ground state (12 atoms, 72 k-points): 4.5 min on 16 vCPUs (AMD EPYC).", "Our DFT code, r²SCAN DFPT permittivity and Born charges with their ground state (12 atoms, 72 k-points, 288-point k-mesh for the field's response in a reduced basis, 576-point k-mesh for the sum of the electric susceptibility): 57 s on 16 vCPUs (AMD EPYC).", "Together these used 86 vCPU-minutes."]}}